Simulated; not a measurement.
{"formula": "Y2ScGa", "space_group": "P4/mmm", "property": "orbital make-up of the electronic states", "method": {"name": "r²SCAN, with Löwdin's projections of the states", "program": "our DFT code", "known_error": "In our tests on 61 crystals, our DFT code and VASP agreed within 0.05 eV on a centre and 1 point on a share nine times in ten, but another choice of orbitals often changes a share by 10 to 60% of itself, and typically moves a centre by 0.1 eV, or by 0.3 for an early metal's d and 0.7 for a metal's p."}, "notes": ["Our DFT code projects the states on free atoms' orbitals, made orthogonal by Löwdin's method, and our own script averages over energy, so counts and shares are approximate.", "A shell's centre is the mean energy of the middle 80% of its filled states, over all its element's atoms, and its marks are the means around their 10% and 90% points. Its count includes its share of the bonds, so a formally empty shell has one too.", "Energies are from the Fermi level, and states are counted down to −17 eV. A shell may have gaps between its marks, so its centre is a mean and needn't be a level. Weight in a distant band can pull a mark far out, and the centre too.", "Densities of states are of both spins, and are converged to about 5%, except beside narrow peaks and in dips. Those at the Fermi level are averaged over about 0.1 eV, so beside a steep edge they take in its tail.", "The rest of the states lies in shells that aren't named, such as most elements' outer s, or in no orbital, as between the atoms. Most metals' empty p shells aren't projected on, so their neighbours' counts and shares take in part of that weight.", "The d shells of Y and Sc are wide enough to take in part of the neighbours' states, so their weight in the filled states and at the Fermi level can be too high.", "The remaining notes are on the crystal's structure and ground state.", "r²SCAN can give a metal moments that are too large, or that the real one lacks, and can choose the wrong order."], "values": {"filled_shells": {"Y 4d": {"electrons_per_atom": 2.1, "centre_eV": -1.35, "lower_mark_eV": -4.3, "upper_mark_eV": -0.2}, "Sc 3d": {"electrons_per_atom": 1.7, "centre_eV": -0.81, "lower_mark_eV": -1.9, "upper_mark_eV": -0.2}, "Ga 4s": {"electrons_per_atom": 1.2, "centre_eV": -6.25, "lower_mark_eV": -7.5, "upper_mark_eV": -3.6}, "Ga 4p": {"electrons_per_atom": 2.3, "centre_eV": -1.82, "lower_mark_eV": -4.2, "upper_mark_eV": -0.5}}, "states_at_the_fermi_level_per_eV_per_atom": 0.56, "mean_states_per_eV_per_atom_in_ranges_from_the_fermi_level": {"−1.5 to 0 eV": 0.96, "−0.3 to 0 eV": 0.88, "0 to 0.3 eV": 0.42, "0 to 1.5 eV": 1.0}, "shares_at_the_fermi_level_percent": {"Y 4d": 52, "Sc 3d": 26, "Ga 4p": 11, "Ga 4s": 1, "the rest": 11}, "states_at_the_fermi_level_per_eV_per_atom_of_its_element": {"Y 4d": 0.58, "Sc 3d": 0.58, "Ga 4s": 0.013, "Ga 4p": 0.24}}, "structure": {"cell": {"a": 3.551, "c": 8.355}, "sites": [["Y", "2g", 0, 0, 0.2843], ["Sc", "1c", 0.5, 0.5, 0], ["Ga", "1d", 0.5, 0.5, 0.5]], "relaxed_in": "r²SCAN", "starting_structure": "a calculated one from the Alexandria database"}, "ground_state": {"method": "r²SCAN", "program": "our DFT code", "energy_above_hull_meV_per_atom": 122, "magnetic_order": "antiferromagnetic"}, "notes_on_the_results": {"notes": ["Within 1.5 eV of the Fermi level the density of states, per eV and atom and averaged over about 0.1 eV, is highest (1.78) at +1.30 eV. Within 1.5 eV of the Fermi level it is lowest (0.39) at +0.20 eV."]}, "run_times": {"this_property": ["Our DFT code, r²SCAN single point with density of states (8 atoms, 300 k-points, 1,444-point k-mesh for the density of states, spin-polarised): 76 s on 16 vCPUs (Intel Xeon)."]}}